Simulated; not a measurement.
{"formula": "V4Ru5Cu", "space_group": "P4/mmm", "property": "plasma frequency and Fermi velocity", "method": {"name": "r²SCAN", "program": "The DFT code and BoltzTraP2 26.3.1", "known_error": "In our tests on 28 metals, its plasma frequencies missed the measured ones by 13% in the median and were mostly too high, most of all in the magnets Fe and FeSn, at 1.7 and 2.6 times the measured."}, "notes": ["BoltzTraP2 interpolated the bands from 952 irreducible k-points. The sums over the Fermi surface are at 300 K, without spin–orbit coupling. The plasma frequency is Drude's, unscreened. All electrons are taken to have one mean free path λ, which isn't calculated. Correlations that make electrons heavier are left out.", "These are the figures of the magnetic order that is given, and can change much with that order.", "The remaining notes are on the crystal's structure and ground state.", "r²SCAN can give a metal moments that are too large, or that the real one lacks, and can choose the wrong order."], "caution": "The crystal's structure or ground state is in some doubt; see the notes after the results.", "values": {"plasma_frequency_eV": 3.68, "rms_fermi_velocity_1e5_m_per_s": 3.35, "resistivity_times_mean_free_path_1e-16_ohm_m2": 13.9, "lowest_plasma_frequency_eV": 2.27, "highest_plasma_frequency_eV": 4.21, "resistivity_times_mean_free_path_along_best_axis_1e-16_ohm_m2": 10.3, "resistivity_times_mean_free_path_along_worst_axis_1e-16_ohm_m2": 45.8, "spin_polarisation_of_current_percent": 5}, "structure": {"cell": {"a": 3.002, "c": 14.683}, "sites": [["V", "2g", 0, 0, 0.1032], ["V", "2g", 0, 0, 0.312], ["Ru", "1c", 0.5, 0.5, 0], ["Ru", "2h", 0.5, 0.5, 0.2018], ["Ru", "2h", 0.5, 0.5, 0.3975], ["Cu", "1b", 0, 0, 0.5]], "relaxed_in": "r²SCAN", "starting_structure": "a calculated one from the Open Quantum Materials Database"}, "ground_state": {"method": "r²SCAN", "program": "dft", "energy_above_hull_meV_per_atom": 33, "magnetic_order": "ferromagnetic", "kind_of_order_is_decided_in_this_method": false}, "notes_on_the_results": {"notes": ["The plasma frequency is 4.21 eV in the ab plane and 2.27 along c, with a root mean square of 3.68.", "The resistivity times λ is 10.3 × 10⁻¹⁶ Ω m² in the ab plane and 45.8 along c, with a harmonic mean of 13.9.", "The mean plasma frequency is 2.66 eV for the majority spin and 2.54 eV for the minority spin, which add in squares. In these sums the two spins have 0.43 and 0.18 states per eV and atom, with root-mean-square velocities of 2.89 and 4.28 × 10⁵ m/s. With one relaxation time, the current's spin polarisation is 5%, in favour of the majority spin.", "The remaining notes are on the crystal's structure and ground state.", "The magnetic order is undecided, since the lowest states are too close to rank with confidence."]}, "run_times": {"this_property": ["r²SCAN single point with band energies, 8 runs (10 atoms, 676 k-points, spin-polarised): from 18 s (bands at 77 k-points) to 56 s (bands at 320 k-points) on 16 vCPUs (AMD EPYC), summing to 4.2 min.", "BoltzTraP2, band interpolation and Boltzmann transport, 4 runs (10 atoms, 26 bands): from 8 s (77 irreducible k-points) to 15 s (952 irreducible k-points) on 4 vCPUs (AMD EPYC), summing to 39 s.", "Together these used 69 vCPU-minutes."]}}